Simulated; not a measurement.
{"formula": "La2Pd4InSb3", "space_group": "P-4m2", "property": "orbital make-up of the electronic states", "method": {"name": "r²SCAN, with Löwdin's projections of the states", "program": "our DFT code", "known_error": "In our tests on 61 crystals, our DFT code and VASP agreed within 0.05 eV on a centre and 1 point on a share nine times in ten, but another choice of orbitals often changes a share by 10 to 60% of itself, and typically moves a centre by 0.1 eV, or by 0.3 for an early metal's d and 0.7 for a metal's p."}, "notes": ["Our DFT code projects the states on free atoms' orbitals, made orthogonal by Löwdin's method, and our own script averages over energy, so counts and shares are approximate.", "A shell's centre is the mean energy of the middle 80% of its filled states, over all its element's atoms, and its marks are the means around their 10% and 90% points. Its count includes its share of the bonds, so a formally empty shell has one too.", "Energies are from the Fermi level, and states are counted down to −12 eV, or −17 for La 5d, In 5s, In 5p, Sb 5s and Sb 5p. A shell may have gaps between its marks, so its centre is a mean and needn't be a level. Weight in a distant band can pull a mark far out, and the centre too.", "Densities of states are of both spins, and are converged to about 5%, except beside narrow peaks and in dips. Those at the Fermi level are averaged over about 0.1 eV, so beside a steep edge they take in its tail.", "The rest of the states lies in shells that aren't named, such as most elements' outer s, or in no orbital, as between the atoms. Most metals' empty p shells aren't projected on, so their neighbours' counts and shares take in part of that weight.", "The d shell of La is wide enough to take in part of the neighbours' states, so its weight in the filled states and at the Fermi level can be too high.", "The f shell of La is empty in the free atom, so its count is mixed in from other states, and its weight in the filled states and at the Fermi level depends much on the projection.", "These states are calculated without spin–orbit coupling, which would split In 5p and Sb 5p."], "values": {"filled_shells": {"La 5d": {"electrons_per_atom": 2.1, "centre_eV": -2.32, "lower_mark_eV": null, "upper_mark_eV": -0.4}, "La 4f": {"electrons_per_atom": 0.2, "centre_eV": -1.71, "lower_mark_eV": -4.7, "upper_mark_eV": -0.2}, "Pd 4d": {"electrons_per_atom": 9.3, "centre_eV": -3.38, "lower_mark_eV": -4.8, "upper_mark_eV": -1.8}, "In 5s": {"electrons_per_atom": 1.2, "centre_eV": -5.83, "lower_mark_eV": -8.2, "upper_mark_eV": -1.4}, "In 5p": {"electrons_per_atom": 2.1, "centre_eV": -3.09, "lower_mark_eV": null, "upper_mark_eV": -0.5}, "Sb 5s": {"electrons_per_atom": 1.5, "centre_eV": -10.03, "lower_mark_eV": -10.8, "upper_mark_eV": -5.0}, "Sb 5p": {"electrons_per_atom": 3.5, "centre_eV": -3.47, "lower_mark_eV": -5.5, "upper_mark_eV": -0.7}}, "states_at_the_fermi_level_per_eV_per_atom": 0.38, "mean_states_per_eV_per_atom_in_ranges_from_the_fermi_level": {"−1.5 to 0 eV": 0.59, "−0.3 to 0 eV": 0.44, "0 to 0.3 eV": 0.39, "0 to 1.5 eV": 0.36}, "shares_at_the_fermi_level_percent": {"Sb 5p": 27, "La 5d": 26, "Pd 4d": 23, "In 5p": 8, "La 4f": 5, "In 5s": 3, "Sb 5s": 2, "the rest": 6}, "states_at_the_fermi_level_per_eV_per_atom_of_its_element": {"La 5d": 0.5, "La 4f": 0.1, "Pd 4d": 0.22, "In 5s": 0.097, "In 5p": 0.3, "Sb 5s": 0.03, "Sb 5p": 0.34}}, "structure": {"cell": {"a": 4.537, "c": 11.022}, "sites": [["La", "2g", 0, 0.5, 0.2375], ["Pd", "1a", 0, 0, 0], ["Pd", "1b", 0.5, 0.5, 0], ["Pd", "2g", 0, 0.5, 0.6334], ["In", "1c", 0.5, 0.5, 0.5], ["Sb", "1d", 0, 0, 0.5], ["Sb", "2g", 0, 0.5, 0.8692]], "relaxed_in": "r²SCAN", "starting_structure": "a calculated one from the Alexandria database"}, "ground_state": {"method": "r²SCAN", "program": "our DFT code", "energy_above_hull_meV_per_atom": 12, "magnetic_order": "none"}, "notes_on_the_results": {"notes": ["Part of La 5d lies far down, among the s bands, which pull its lower mark down to −7.0 eV, so that isn't given as a value.", "Part of In 5p lies far down, among the s bands, which pull its lower mark down to −8.5 eV, so that isn't given as a value.", "Within 1.5 eV of the Fermi level the density of states, per eV and atom and averaged over about 0.1 eV, is highest (0.74) at −1.00 eV. Within 1.5 eV of the Fermi level it is lowest (0.13) at +1.15 eV."]}, "run_times": {"this_property": ["Our DFT code, r²SCAN single point with density of states (10 atoms, 256 k-points, 1,350-point k-mesh for the density of states): 43 s on 16 vCPUs (AMD EPYC)."]}}